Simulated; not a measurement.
{"formula": "LaMgPdGe2", "space_group": "I-4m2", "property": "orbital make-up of the electronic states", "method": {"name": "r²SCAN, with Löwdin's projections of the states", "program": "our DFT code", "known_error": "In our tests on 61 crystals, our DFT code and VASP agreed within 0.05 eV on a centre and 1 point on a share nine times in ten, but another choice of orbitals often changes a share by 10 to 60% of itself, and typically moves a centre by 0.1 eV, or by 0.3 for an early metal's d and 0.7 for a metal's p."}, "notes": ["Our DFT code projects the states on free atoms' orbitals, made orthogonal by Löwdin's method, and our own script averages over energy, so counts and shares are approximate.", "A shell's centre is the mean energy of the middle 80% of its filled states, over all its element's atoms, and its marks are the means around their 10% and 90% points. Its count includes its share of the bonds, so a formally empty shell has one too.", "Energies are from the Fermi level, and states are counted down to −12 eV, or −17 for La 5d, Ge 4s and Ge 4p. A shell may have gaps between its marks, so its centre is a mean and needn't be a level. Weight in a distant band can pull a mark far out, and the centre too.", "Densities of states are of both spins, and are converged to about 5%, except beside narrow peaks and in dips. Those at the Fermi level are averaged over about 0.1 eV, so beside a steep edge they take in its tail.", "The rest of the states lies in shells that aren't named, such as most elements' outer s, or in no orbital, as between the atoms. Most metals' empty p shells aren't projected on, so their neighbours' counts and shares take in part of that weight.", "The d shell of La is wide enough to take in part of the neighbours' states, so its weight in the filled states and at the Fermi level can be too high.", "The f shell of La is empty in the free atom, so its count is mixed in from other states, and its weight in the filled states and at the Fermi level depends much on the projection."], "values": {"filled_shells": {"La 5d": {"electrons_per_atom": 2.2, "centre_eV": -2.43, "lower_mark_eV": -7.8, "upper_mark_eV": -0.5}, "La 4f": {"electrons_per_atom": 0.2, "centre_eV": -1.8, "lower_mark_eV": -5.3, "upper_mark_eV": -0.3}, "Pd 4d": {"electrons_per_atom": 9.3, "centre_eV": -3.27, "lower_mark_eV": -4.4, "upper_mark_eV": -1.7}, "Ge 4s": {"electrons_per_atom": 1.4, "centre_eV": -8.9, "lower_mark_eV": -10.3, "upper_mark_eV": -4.4}, "Ge 4p": {"electrons_per_atom": 3.2, "centre_eV": -2.84, "lower_mark_eV": -5.6, "upper_mark_eV": -0.9}}, "states_at_the_fermi_level_per_eV_per_atom": 0.27, "mean_states_per_eV_per_atom_in_ranges_from_the_fermi_level": {"−1.5 to 0 eV": 0.49, "−0.3 to 0 eV": 0.28, "0 to 0.3 eV": 0.22, "0 to 1.5 eV": 0.36}, "shares_at_the_fermi_level_percent": {"Ge 4p": 37, "La 5d": 34, "Pd 4d": 13, "La 4f": 5, "Ge 4s": 3, "the rest": 8}, "states_at_the_fermi_level_per_eV_per_atom_of_its_element": {"La 5d": 0.44, "La 4f": 0.071, "Pd 4d": 0.17, "Ge 4s": 0.02, "Ge 4p": 0.25}}, "structure": {"cell": {"a": 4.265, "c": 11.148}, "sites": [["La", "2a", 0, 0, 0], ["Mg", "2c", 0, 0.5, 0.25], ["Pd", "2d", 0, 0.5, 0.75], ["Ge", "4e", 0, 0, 0.3882]], "relaxed_in": "r²SCAN", "starting_structure": "a calculated one from the Open Quantum Materials Database"}, "ground_state": {"method": "r²SCAN", "program": "our DFT code", "energy_above_hull_meV_per_atom": 0, "magnetic_order": "none"}, "notes_on_the_results": {"notes": ["Within 1.5 eV of the Fermi level the density of states, per eV and atom and averaged over about 0.1 eV, is highest (1.03) at −1.45 eV. It stays above half of that from −1.88 to −0.98 eV, which reaches beyond those 1.5 eV. Within 1.5 eV of the Fermi level it is lowest (0.18) at +0.35 eV."]}, "run_times": {"this_property": ["Our DFT code, r²SCAN single point with density of states (5 atoms, 9×9×9 k-mesh, 17×17×17 k-mesh for the density of states): 67 s on 4 vCPUs (AMD EPYC)."]}}